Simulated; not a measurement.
{"formula": "Sc2TaIr9", "space_group": "P4/mmm", "property": "optical response and colour of a metal", "method": {"name": "r²SCAN", "program": "dft", "known_error": "In our tests on 21 metals, its reflectance near 633 nm missed the measured one by 4 percentage points in the median, but by 19 to 28 in copper, TiN and AuAl₂, and in an earlier test by 38 in VN."}, "notes": ["The spectrum is that of independent particles, without local fields or spin–orbit coupling. The free electrons' damping isn't calculated, but taken as 0.1 eV. The transitions between bands are smeared by 0.1 eV, and their lifetimes, which would smooth peaks and dips, are left out.", "A reflectance is a flat surface's at normal incidence, and the colour is that of its mirror reflection in daylight. They and ε are means over polarisations. The film is free-standing and has that mean ε, and the sunlight is AM1.5G. The sphere is far smaller than the wavelength, and a value for a range is a mean over photon energy. The dip is the lowest clear local minimum from 390 to 750 nm, and its place is only rough.", "The lowest plasmon is taken as the first energy at which ε₁ rises through zero with an ε₂ under 2, or under 5 if that zero is sharp. The strongest peak of energy loss can lie far higher. Over 8 eV ε₁ often grazes zero, so the plasmon can be many eV wide, and another zero could have counted. Its energy hasn't been tested against measurement."], "values": {"unscreened_plasma_energy_of_free_electrons_eV": 5.36, "least_unscreened_plasma_energy_over_polarisations_eV": 4.99, "polarisation_of_plasmon_and_onset": "none, as they are those of the mean ε", "lowest_plasmon_eV": 13.42, "interband_onset_eV": null, "reflectance_percent": {"450 nm": 57, "550 nm": 52, "633 nm": 57, "650 nm": 56}, "permittivity_at_633_nm": {"ε1": 1.2, "ε2": 25}, "dip_in_reflectance": {"wavelength_nm": 520, "reflectance_percent": 51}, "interband_ε2": {"0.5 eV": 70, "0.75 eV": 45, "1 eV": 44, "1.25 eV": 44, "1.5 eV": 26, "2 eV": 25, "3 eV": 21, "5 eV": 12}, "colour_CIELAB": {"L*": 78, "a*": 5, "b*": -2, "C*": 5}, "sunlight_absorbed_by_an_opaque_piece_percent": 37, "daylight_through_a_10_nm_film_percent": 20, "width_of_hyperbolic_range_eV": 0.0, "absorption_of_a_small_sphere_in_water_um2_per_um3": {"400 to 700 nm": 10, "700 to 1350 nm": 4.3}, "mean_interband_ε2_from_800_to_2500_nm": 44}, "structure": {"cell": {"a": 3.911, "c": 11.742}, "sites": [["Sc", "2g", 0, 0, 0.3333], ["Ta", "1a", 0, 0, 0], ["Ir", "1c", 0.5, 0.5, 0], ["Ir", "2e", 0, 0.5, 0.5], ["Ir", "2h", 0.5, 0.5, 0.3324], ["Ir", "4i", 0, 0.5, 0.1622]], "relaxed_in": "r²SCAN", "starting_structure": "a guess, made by putting other elements into another crystal's structure, and relaxing or resizing it with learned potentials"}, "ground_state": {"method": "r²SCAN", "program": "dft", "energy_above_hull_meV_per_atom": 9, "magnetic_order": "none"}, "notes_on_the_results": {"notes": ["The free electrons' plasma energy is 5.36 eV (5.5 across c and 5.0 along c). The mean ε₁ first rises through zero at 1.76 eV, but with an ε₂ of 23 that is too damped to count as a plasmon. The lowest zero that is sharp, or has little loss, is the plasmon at 13.42 eV.", "Up to 8 eV, the mean ε₂ of the transitions between bands has local peaks of 27 at 2.7 eV and 27 at 3.8 eV. It is already over 1 at 0.3 eV, the lowest energy that is looked at, so no onset is given. A clear window, in which it stays under 1 just above the plasmon, is looked for only where the plasmon lies under 5 eV.", "At 633 nm, by axis, ε is 2.1 + 26i across c and −0.72 + 24i along c.", "The absorption of a small sphere of it in water has no strong, clear peak between 0.5 and 5 eV, but rises to 36 μm² per μm³ by 5 eV. The sphere's plasmon needs ε₁ near −3.5 and a small ε₂.", "From 1.76 eV to 2.12 eV, ε₁ is negative for one polarisation and positive for another, and that is the widest of several such stretches. But to count as hyperbolic it has to be larger in size than ε₂ in both, and no such range is 0.05 eV wide. Within that stretch it comes nearest at 2.04 eV, where ε is 1.3 + 25i across c and −0.78 + 23i along c."]}, "run_times": {"this_property": ["r²SCAN single point with independent-particle optics (12 atoms, 324 k-points, 162-point k-mesh for the optics, 212 bands, k·p interpolation between the k-points): 3.4 min on 4 vCPUs (AMD EPYC)."]}}